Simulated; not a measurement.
{"formula": "La3Ge2", "space_group": "P4/mbm", "property": "magnetic ground state among collinear orders", "method": {"name": "r²SCAN", "program": "dft", "known_error": "On metals with no moment on V to Ni or in an f shell in our tests, it told rightly whether a magnet has a net moment or is an antiferromagnet in 4 of 7, gave moments to 7 of 18 that have no magnetic order, and made weak magnets' moments several times too large. Its competing phases and elements may have used any of our builds. Put on one zero, their energies agreed within 0.13 meV per atom in nine of ten, but about one magnetic run in fifty ended in another state."}, "notes": ["The moments are spins alone, and a site's is that within a sphere whose radius is about 0.4 of its atom's shortest bond.", "A label such as La1 counts that element's sites, in the structure's order.", "The polarisation is averaged over about 0.1 eV."], "caution": "Some of these results are doubtful; see the notes after them.", "structure": {"cell": {"a": 8.053, "c": 4.469}, "sites": [["La", "2a", 0, 0, 0], ["La", "4h", 0.1739, 0.6739, 0.5], ["Ge", "4g", 0.3837, 0.8837, 0]], "relaxed_in": "r²SCAN", "starting_structure": "a calculated one from the Alexandria database"}, "values": {"magnetic_order": "ferromagnetic", "kind_of_order_is_decided_in_this_method": false, "net_moment_μB_per_formula_unit": 0.8, "magnetisation_T": 0.064, "site_moments_μB": {"La1": 0.13, "La2": 0.1}, "spin_polarisation_at_fermi_level_percent": 27, "list_of_orders": [{"order": "parallel spins", "energy_meV_per_magnetic_atom": -1.9}, {"order": "no moments", "energy_meV_per_magnetic_atom": 8.4}]}, "ground_state": {"method": "r²SCAN", "program": "dft", "energy_above_hull_meV_per_atom": 68}, "notes_on_the_results": {"notes": ["By their coarse meshes of k-points, the list's energies can be several meV off.", "The magnetic order is undecided, since a rougher run with opposed spins, which are slight within the atomic spheres, ended near or below parallel spins and wasn't followed up. The values are for the lowest of the other states. DFT often gives a metal weak moments that the real one lacks, so this one's may not be real.", "No state is clearly lower than this one, of those found from nine collinear starts. The list's distances and energies, per La, are from rougher runs with fewer k-points, on the structure relaxed from parallel spins. With the two compared states relaxed and with the full k-points, the best other state lies 9.3 meV per La higher. One rougher run, whose opposed spins are slight within the atomic spheres, ended 2.8 meV per La above parallel spins, and isn't counted among the other states. So parallel spins may lead by less or not at all."]}}